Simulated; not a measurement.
{"formula": "RbAlF4", "space_group": "Pmmn", "property": "relaxed structure and formation energy", "method": {"name": "r²SCAN", "program": "dft", "known_error": "On oxides and halides in our tests, it missed measured formation enthalpies by 0.07 eV per atom and volumes by 1% on average. Its competing phases and elements may have used any of our builds. Put on one zero, their energies agreed within 0.13 meV per atom in nine of ten, but about one magnetic run in fifty ended in another state."}, "notes": ["A learned potential took the relaxation's first steps, and DFT finished it. No distortion of lower symmetry was looked for, except any that an order of spins or orbitals brings, so the crystal may be unstable against one.", "The hull is built from a list of measured and predicted phases of these elements, in the same method. Most of those were relaxed by a learned potential and then loosely by DFT, which in a few left the potential's cell as it was.", "A label such as Rb1 counts that element's sites, in the structure's order.", "The formation energy is relative to bcc Rb, fcc Al and F₂ molecules.", "The gap of a halide in r²SCAN is typically 25 to 35% too narrow, by our tests."], "values": {"formation_energy_eV_per_atom": -3.653, "energy_above_hull_meV_per_atom": 0, "cohesive_energy_eV_per_atom": 4.96, "band_gap_eV": 8.24, "gap_is_direct": false, "least_direct_gap_eV": 8.28, "density_g_per_cm3": 3.82, "volume_Å3_per_atom": 13.64, "magnetic_order": "none", "dimensions_of_bonding": 3, "is_polar": false, "nearest_neighbours_Å": {"Al–F": 1.76, "Rb–F": 2.87}, "neighbours": {"Rb1": "10 F (4 at 2.90, 4 at 2.92 and 2 at 3.22 Å) [6 more F at 3.71 to 3.81 Å]", "Rb2": "10 F (4 at 2.87, 4 at 2.97 and 2 at 3.14 Å) [2 more F at 3.42 Å]", "Al": "6 F (2 at 1.76 and 4 at 1.84 Å) [AlF₆ octahedron]", "F1": "2 Al at 1.84 Å (158° apart) and 1 Rb at 3.22 Å", "F2": "2 Al at 1.84 Å (160° apart) and 1 Rb at 3.14 Å", "F3": "1 Al at 1.76 Å and 4 Rb at 2.87 to 2.97 Å"}, "shortest_distances_of_other_pairs_Å": {"Al–Al": 3.61, "Rb–Rb": 3.62, "Rb–Al": 3.86}, "lowest_mixture_of_other_formulas": [{"formula": "Rb2AlF5", "space_group": "P4/mmm", "share_of_atoms": 0.667, "formation_energy_eV_per_atom": -3.515, "structure_is_by_analogy": true}, {"formula": "AlF3", "space_group": "R-3c", "share_of_atoms": 0.333, "formation_energy_eV_per_atom": -3.87, "structure_is_from": "the Materials Project"}], "energy_above_that_mixture_meV_per_atom": -20}, "measured": ["Measured at an unlisted temperature: a = 7.225 Å, b = 7.228 Å and c = 6.262 Å (Bulou and Nouet, Journal of Physics C Solid State Physics, 1982; COD 1000456). The relaxed volume is 0.1% larger. In the measured cell, the relaxed fractional coordinates put every atom within 0.16 Å of its measured place.", "Measured: volume 13.63 Å³/atom (diffraction)."], "structure": {"origin_choice": 2, "cell": {"a": 7.226, "b": 7.237, "c": 6.257}, "sites": [["Rb", "2a", 0.25, 0.25, 0.4868], ["Rb", "2b", 0.25, 0.75, 0.4623], ["Al", "4c", 0, 0, 0], ["F", "4e", 0.25, 0.0404, 0.032], ["F", "4f", 0.5391, 0.25, -0.0232], ["F", "8g", 0.0239, -0.0125, 0.7205]], "relaxed_in": "r²SCAN", "before_relaxation": {"source": "a measured one from the Crystallography Open Database", "space_group": "Pmmn", "origin_choice": 2, "cell": {"a": 7.225, "b": 7.228, "c": 6.262}, "sites": [["Rb", "2a", 0.25, 0.25, 0.48], ["Rb", "2b", 0.25, 0.75, 0.482], ["Al", "4c", 0, 0, 0], ["F", "4e", 0.25, 0.04, 0.033], ["F", "4f", 0.5304, 0.25, 0], ["F", "8g", 0.0186, 0.001, 0.7214]]}}, "notes_on_the_results": {"notes": ["Through its 6 F, Al shares corners with 4 Al (Al–F–Al 158 to 160°). That count leaves out Rb.", "Another structure of this formula, a measured one (COD 1000455) in space group P4/mbm, lies 1 meV per atom above the crystal, which counts as a tie, and has nearly the same volume.", "The relaxed crystal is itself among the listed phases, one from the Materials Project, and the Materials Project or the COD lists a sample in its space group.", "No moments survive from a start with parallel spins.", "The band gap is indirect, from the zone-boundary point k = (0, 0, 0.5) to Γ. The least direct gap lies at Γ. Here k is in the reciprocal axes of the conventional cell."]}, "run_times": {"relaxation_and_ground_state": ["The learned potential PET-MAD, first guess at the structure, which DFT may not use (24 atoms): 19 s on 4 vCPUs (AMD EPYC).", "r²SCAN single point, 2 runs (24 atoms): 20 s (36 k-points, spin-polarised) and 20 s (120 k-points) on 4 vCPUs (AMD EPYC).", "r²SCAN relaxation (24 atoms, 36 k-points, 6 steps): 11 s on 16 vCPUs (AMD EPYC).", "r²SCAN single point with band energies (24 atoms, 36 k-points, bands at 55 k-points): 9 s on 16 vCPUs (AMD EPYC).", "r²SCAN single point with band energies, 2 runs (24 atoms, 36 k-points): 12 s (bands at 7 k-points) and 14 s (bands at 15 k-points) on 4 vCPUs (AMD EPYC).", "Together these used 11 vCPU-minutes."]}}